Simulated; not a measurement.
{"formula": "InVO(PO4)", "space_group": "P-1", "property": "refractive index and optical absorption", "method": {"name": "r²SCAN+U by independent particles, moved to HSE06's gap, without excitons, local fields, phonons or spin–orbit coupling", "program": "dft", "known_error": "We have no test on magnets, and in our tests on 54 other crystals with direct gaps over 1.2 eV, it missed the refractive index measured below the gap by 3% on average."}, "notes": ["In a magnet one shift for all transitions is crude, and those within an ion's own shell, which colour many such crystals, are missing.", "Spin–orbit coupling, which is left out, may change the gap and this spectrum.", "The onsets share the error of HSE06's gap. In our tests on seven magnetic oxides of Ti or V, HSE06's gap was 0.9 to 2.2 eV wider than the measured one.", "The remaining notes are on the crystal's structure and ground state.", "In our tests on oxides, the gap in r²SCAN with a U missed measured ones by 0.5 eV on average, and was about as often too wide as too narrow.", "r²SCAN+U can choose the wrong magnetic order, or give one to a crystal that really has none."], "values": {"refractive_index_at_long_wavelengths": 1.98, "electronic_permittivity": 3.94, "refractive_index_at_589_nm": 2.05, "refractive_index_at_589_nm_by_polarisation": {"nearly perpendicular to the ab plane": 1.99, "at 29° from a": 2.03, "at 24° from b": 2.12}, "birefringence_at_long_wavelengths": 0.087, "birefringence_at_589_nm": 0.126, "abbe_number": 17, "onset_of_direct_absorption_at_1_per_μm_eV": 3.05, "onset_above_band_gap_eV": 0.1, "onset_of_direct_absorption_at_10_per_μm_eV": 3.11, "direct_absorption_at_589_nm_per_μm": 0, "efficiency_of_an_ideal_solar_cell_0.5_μm_thick_by_direct_absorption_percent": 2.9}, "structure": {"cell": {"a": 5.11, "b": 6.28, "c": 6.674, "alpha": 109.38, "beta": 108.75, "gamma": 95.45}, "sites": [["In", "2i", 0.0748, 0.2922, 0.0134], ["V", "2i", 0.3414, 0.8673, 0.7445], ["P", "2i", 0.3312, 0.3117, 0.5988], ["O", "2i", 0.0801, 0.2909, 0.3849], ["O", "2i", 0.2318, 0.1649, 0.7173], ["O", "2i", 0.2697, 0.9903, 0.0394], ["O", "2i", 0.4222, 0.7696, 0.4629], ["O", "2i", 0.4384, 0.5653, 0.7745]], "relaxed_in": "r²SCAN+U (U = 1 eV on V)", "starting_structure": "a guess, made by putting other elements into another crystal's structure, and relaxing or resizing it with learned potentials"}, "ground_state": {"method": "r²SCAN+U", "program": "dft", "energy_above_hull_meV_per_atom": 0, "magnetic_order": "antiferromagnetic"}, "notes_on_the_results": {"notes": ["Every transition is moved up by 1.38 eV, which makes the least direct gap 3.05 eV, as in HSE06. The band gap in HSE06 is 2.95 eV, and without phonons nothing is absorbed between the two.", "The transition across r²SCAN+U's least direct gap is weak: its Kane energy 2|p|²/m is 0.03 eV, as a mean over polarisations. The first transition at that point whose mean Kane energy is 1 eV or more lies 2.64 eV higher. But absorption is strong just above that gap, so the transition across the least direct gap doesn't describe the edge.", "The polarisations' onsets lie close together: their spread, from where one reaches 1 per μm to where all do, is 0.06 eV.", "Up to 10 eV, the mean ε₂, smoothed, has 5 peaks, of which the lowest in energy and the most prominent are 0.86 at 3.2 eV, 1.7 at 4.3 eV, 2.9 at 5.7 eV and 5.0 at 8.3 eV.", "Sunlight (AM1.5G) offers 2.1 mA/cm² above the band gap of 2.95 eV, of which a film 500 nm thick on a mirror, with no reflection at its front, absorbs 1.2 by direct transitions. With only the radiative loss of a perfect absorber with that gap, a film's efficiency would be 2.9%."]}, "run_times": {"this_property": ["HSE06 single point with band energies (32 atoms, 24 k-points, bands at 6 k-points, spin-polarised): 3.1 min on 16 vCPUs (AMD EPYC).", "r²SCAN+U single point with independent-particle optics, 2 runs (32 atoms, 144 k-points, spin-polarised): 2.8 min (1 k-point for the optics, 64 empty bands) and 55 min (106 empty bands) on 16 vCPUs (AMD EPYC).", "Together these used 16 vCPU-hours."]}}